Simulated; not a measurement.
{"what": "The passage of one Si atom through graphene with a six-atom hole (one ring) whose 6 rim atoms each carry one H.", "series": ["Non-metal atoms through graphene with a six-atom hole (one ring) whose 6 rim atoms each carry one H (the atom changes)", "Si atoms through openings in graphene (the opening changes)", "Si atoms through sheets with a six-atom hole (one ring) whose 6 rim atoms each carry one H (the sheet changes)"], "method": "Plane-wave PAW DFT in VASP 6.6.1, with Gaussian smearing of 0.05 eV, and a correction of the energy for the cell's dipole. Structures, and every value that names no other method, are from r²SCAN+rVV10 on a shifted 2×2 k-mesh, at its own lattice constant. Structures, paths and vibrations are on quicker settings (450 eV, coarser grids and softer datasets), and the values under energies are single points at 500 eV. At each minimum and top the next lower total moment was tried too. So was the next higher, if the free guest and the empty sheet have that much, if moments were opposed, or if the gap for turning a spin was under 1.2 eV. Where a low-lying state had two or more unpaired electrons on separate atoms, one start with those opposed was tried as well. The values of HSE06+D3(BJ), rev-vdW-DF2, RPBE+D3(0) are single points at those structures, from r²SCAN+rVV10's lowest spin state and any of another total within 0.4 eV, and not their own minima or saddles. D3 is added by the library dftd3, with no three-body term. Each value under energies includes the change that r²SCAN+rVV10 gave on a shifted 4×4 k-mesh. The periodic cell is neutral, with one guest, and the sheet free-standing, with no substrate or field. Spin is collinear, with no spin–orbit coupling. Energies are static, with no zero-point or thermal terms, except where they say so.", "search": "The learned potential PET-MAD-S 1.6 proposed the structures: it dropped the atom on up to ten spots of each face (or of one, where they're alike) and put it at 16 random places in the sheet, all within 3.4 Å of the defect's middle, and relaxed 8 ways through, of which 1 had its minima relaxed in DFT. The minima and tops given here were then relaxed in r²SCAN+rVV10, with every atom free and the cell fixed, by our own optimiser. A hop's images were roughly relaxed across it, each with a spring to its proposed place, and its saddle was then converged with no spring. A saddle's order was tested only in the guest's own vibrations. The atom was also dropped into the widest channel in r²SCAN+rVV10 itself, and straight over the potential's best landing if that lay within the sheet and no other drop had reached it. The potential disfavours an unbonded atom, so DFT also tried it in the widest straight channel, which promised no lower way. The path is the lowest over all those hops, which may be joined through copies by symmetry. Hops that looked far lower than the highest weren't climbed. No path was tried on which the atom stays behind in place of one of the sheet's, or carries one away, so a lower route may exist.", "lab_check": "This kind missed its only measured barrier: r²SCAN+rVV10 gives 4.2 eV for H through flat graphene, four times the 1.0 eV that one lab infers for it (Sun et al., arXiv:1912.09220), perhaps of another process. H's binding to graphene is within 3% of a value inferred from its lifetime on graphite, and Si's bond in graphene's vacancy within 4% of its imaged length. Six of seven observed sites or moments are right. The exception is H on h-BN, which is seen on B in a thin film, and here rests unbonded. Nothing is checked for the chalcogenides, or for a barrier at a defect.", "known_errors": "The search can miss a lower path or minimum. Two random cases that were searched again, harder and from another seed, gave the same within 1 meV, which is too few to say how often. The cell's size is still untested for atoms. The other functionals are at the main one's lattice constant, so part of their spread is strain. In graphene and h-BN, RPBE gains about 0.8 eV for each Å by which the sheet's bonds lengthen in all, which can be most of a low barrier, and rev-vdW-DF2 a third of that. ", "definitions": "A minimum counts if the guest has pulled none of the sheet's atoms from its place and lies within 4.2 Å of the defect's axis, or else only where no other was found. A landing is the lowest such one that an atom dropped from that side relaxed into, which can lie within the sheet, or any lower one on the paths at over 0.5 Å from the middle on that side, if the way from there has the same top. A barrier is the path's top over that landing, so it leaves out the energy to get away again afterwards. The binding energy is the free atom's and the empty sheet's, less that of the deepest minimum that counts, which needn't lie on the path. A height is over the sheet's middle plane, as that lies about the atom. ", "empty_sheet": {"cell": "C66H6", "lattice_constant_A": 2.456, "faces_are_alike": true, "widest_straight_channel_radius_to_the_nuclei_A": 1.81, "buckling_A": 0.01, "cell_moment_muB": 0, "about": "It was relaxed from the lowest form that an earlier search, in our DFT code, had found from starts near the plain cut. One whose atoms have hopped to other sites could be lower.", "largest_move_as_the_opening_relaxed_A": 0.12}, "free_atom_moment_muB": {"r²SCAN+rVV10": 2.0, "HSE06+D3(BJ)": 2.0, "rev-vdW-DF2": 2.0, "RPBE+D3(0)": 2.0}, "outcome": "There is no barrier to give, as no path gave a reliable top. The roughly relaxed images of a path with no reliable top rise to about 1.5 eV over the upper landing, in r²SCAN+rVV10 on the quicker settings, though they may have skipped a higher point, or lie over a lower way.", "energies": {"binding_energy_eV": {"r²SCAN+rVV10": 2.19, "HSE06+D3(BJ)": 2.16, "rev-vdW-DF2": 2.32, "RPBE+D3(0)": 2.03}, "deepest_minimum_over_an_adatom_on_the_perfect_sheet_eV": {"r²SCAN+rVV10": -1.62, "HSE06+D3(BJ)": -1.62, "rev-vdW-DF2": -1.64, "RPBE+D3(0)": -1.6}}, "agreement": {"binding_energy": "The 4 functionals span 0.29 eV (13% of r²SCAN+rVV10's value), and agree on the sign."}, "landing_from_above": {"height_A": 1.48, "nearest_neighbours_A": {"C": [2.07, 2.07, 2.15, 2.15]}, "moment_in_the_guest's_paw_sphere_muB": 0.0, "guest_bader_charge_e": 1.06, "largest_move_of_a_sheet_atom_A": 1.05, "cell_moment_muB": 0}, "held_in_the_widest_channel": {"about": "In r²SCAN+rVV10 on the quicker settings, with the atom held at the height at which that is narrowest, and all else roughly relaxed on a spring. It needn't be a minimum or a saddle.", "over_the_free_atom_eV": 1.34}, "path": {"about": "From above to below, in r²SCAN+rVV10 on the quicker settings and the coarser mesh. Energies count from the landing from above, and the images' include the smearing's entropy. Images are only roughly relaxed, on springs, and can lie a few per cent over a saddle. Of two humps in a hop that mirror each other only one was climbed.", "steps": [{"minimum_eV": 0.0, "height_A": 1.48, "nearest_neighbours_A": {"C": [2.07, 2.07, 2.15, 2.15]}}, {"hop": "it gave no reliable top"}, {"minimum_eV": 0.97, "height_A": 0.26, "nearest_neighbours_A": {"C": [1.94, 1.94]}}, {"hop": "it gave no reliable top"}, {"minimum_eV": 0.0, "height_A": -1.48, "nearest_neighbours_A": {"C": [2.07, 2.07, 2.15, 2.15]}}], "crosses_this_far_from_the_axis_A": 1.0}, "structures": {"about": "Cartesian positions in Å, from r²SCAN+rVV10, of the guest and then of 24 of the sheet's atoms about its way.", "cell": [[14.737, 0.0, 0.0], [-7.368, 12.762, 0.0], [0.0, 0.0, 14.0]], "empty": ["C 0.00 2.89 0.00", "C 2.47 -2.83 0.00", "C 2.50 -1.45 0.00", "C 2.50 1.45 0.00", "C 3.69 -0.72 0.00", "C -3.69 -3.55 0.00", "C -4.92 -1.42 0.00", "C -3.69 0.72 0.00", "C -1.23 -4.97 0.00", "C -2.47 -2.83 0.00", "C -1.22 -3.56 0.00", "C -3.69 -0.72 0.00", "C -2.50 -1.45 0.00", "C -2.50 1.45 0.00", "C -2.47 2.83 0.00", "C 1.23 -4.97 0.00", "C 0.00 -2.89 0.00", "C 1.22 -3.56 0.00", "H -1.57 -0.91 0.00", "H -1.57 0.91 0.00", "H 0.00 1.81 0.00", "H 1.57 0.91 0.00", "H 1.57 -0.91 0.00", "H 0.00 -1.81 0.00"], "landing_from_above": ["Si -1.21 -2.10 1.26", "C 0.00 2.89 0.18", "C 2.46 -2.83 -0.01", "C 2.50 -1.44 0.03", "C 2.51 1.45 0.18", "C 3.68 -0.72 0.09", "C -3.71 -3.56 -0.15", "C -4.88 -1.41 -0.02", "C -3.69 0.72 0.00", "C -1.23 -4.99 -0.15", "C -2.48 -2.87 -0.30", "C -1.25 -3.58 -0.30", "C -3.67 -0.71 -0.08", "C -2.40 -1.41 -0.28", "C -2.49 1.44 0.03", "C -2.46 2.83 0.09", "C 1.22 -4.93 -0.02", "C -0.03 -2.78 -0.28", "C 1.22 -3.53 -0.08", "H -1.74 -0.96 -1.03", "H -1.57 0.89 0.03", "H 0.00 1.82 0.23", "H 1.58 0.90 0.23", "H 1.55 -0.91 0.02", "H 0.04 -1.99 -1.03"]}, "run_times": ["r²SCAN+rVV10 relaxations of the perfect sheet's unit in VASP, at eight lattice constants (2 atoms): 292 s on 8 vCPUs (AMD EPYC).", "r²SCAN+rVV10 relaxation in VASP, with any trials of other spin states, 6 runs (72 to 73 atoms): 612 to 15,447 s each on 16 vCPUs (AMD EPYC, Intel Xeon).", "a search for resting places and paths, by the learned potential PET-MAD-S 1.6 (73 atoms): 1,852 s on 8 vCPUs (AMD EPYC).", "r²SCAN+rVV10 relaxation of one image across its path, in VASP, 93 runs (73 atoms): 467 to 10,075 s each on 16 vCPUs (AMD EPYC, Intel Xeon).", "r²SCAN+rVV10 search for a saddle in VASP, which didn't settle, 7 runs (73 atoms): 3,630 to 8,808 s each on 16 vCPUs (AMD EPYC, Intel Xeon).", "r²SCAN+rVV10 search for the lowest crossing of two spin states, in VASP, 3 runs (73 atoms): 16,216 to 18,422 s each on 16 vCPUs (AMD EPYC).", "r²SCAN+rVV10 search for a saddle in VASP, with the guest's vibrations and any trials of other spin states there (73 atoms): 6,697 s on 16 vCPUs (AMD EPYC).", "single points in VASP, with any trials of other spin states, by r²SCAN+rVV10, rev-vdW-DF2, RPBE+D3(0), 2 runs (72 to 73 atoms): 2,180 to 3,857 s each on 16 vCPUs (AMD EPYC).", "single points in VASP, with any trials of other spin states, by r²SCAN+rVV10, HSE06+D3(BJ), 2 runs (72 to 73 atoms): 1,112 to 1,716 s each on 32 vCPUs (AMD EPYC).", "single points in VASP, with any trials of other spin states, by r²SCAN+rVV10, rev-vdW-DF2, RPBE+D3(0) (1 atoms): 624 s on 8 vCPUs (AMD EPYC).", "single points in VASP, with any trials of other spin states, by r²SCAN+rVV10, HSE06+D3(BJ) (1 atoms): 360 s on 8 vCPUs (AMD EPYC).", "single points in VASP, with any trials of other spin states, by r²SCAN+rVV10 (1 atoms): 328 s on 8 vCPUs (AMD EPYC)."]}